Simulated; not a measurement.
{"material": "ErAs on 6H-SiC(0001)", "family": "contacts to silicon carbide", "design": {"semiconductor": "6H-SiC", "face": "(0001)", "contact": "ErAs"}, "name": "ErAs on 6H-SiC(0001)", "semiconductor": "6H-SiC", "semiconductor_face": "(0001)", "contact": "ErAs", "contact_structure": "rock salt", "contact_space_group": "Fm-3m", "spin": "none, so any magnetic order is left out", "terminating_element": null, "segregated_element": null, "method": "Periodic cells of alternating semiconductor and contact, each with two interfaces and its own orientation of the contact, which takes the strain. The learned potential PET-MAD chose each cell's endings and arrangement. Our DFT code then relaxed all but the semiconductor's middle in r²SCAN (PAW, 480 eV). A barrier joins r²SCAN's Fermi level to the bulk's HSE06 band edges through the electrostatic potential in that middle, with spin–orbit coupling in the valence edge. It is the named face's, and the interface energy is the mean of that face's and the opposite one's. The interface energy is against the bulk semiconductor and the strained contact, whose strain energy is the learned potential's, at the chemical potentials given, which are in the middle of any range that is left free, and against the pure element for any added atoms. That with no reservoir has each cell at the potentials that favour it least, of those that the two crystals allow. A relaxation has settled once its forces are under 0.12 eV/Å and the next step promises under 0.03 eV, or once they are under 0.35 eV/Å and two steps have gained under 0.03 eV.", "check_against_measurements": {"summary": "This method failed its comparison with measurements on such contacts. Against 8 published barriers of cleanly laid or reacted contacts on bare 6H-SiC, it was 0.39 eV off (root mean square), and 0.18 eV too high on average. Seven more, on oxygen-covered 3C-SiC, were 0.71 eV too low. Over all 15, the difference between two contacts was 0.51 eV off, which is worse than the 0.41 eV of predicting none, and had the right sign in only 12 of 23 pairs that differ by 0.2 eV or more. Most compounds, and interface energies, are unchecked. The calculated gaps are 0.11 to 0.14 eV under the measured ones in Hara's thesis (Kyoto University). So these values are this method's, and aren't known to be a real contact's.", "properties": {}}, "known_limit": "Where our DFT code holds a lanthanide's 4f shell in the core, it uses pslibrary's PAW files with an added f projector. That projector was set by agreement with VASP, so a repeat in VASP isn't wholly independent.", "notes": ["with one cell, the barrier is that of the arrangement found, and another search could give a different one", "on this polar face the barrier is rough, as the potential's slope in the semiconductor's middle is followed in a straight line to the face", "arsenic's chemical potential is against its layers as r²SCAN relaxed them, which lie much further apart than in grey arsenic", "the 4f electrons of Er are held in the core, as for a trivalent atom", "every interface is clean and at 0 K; the search lets the outer 3 to 4 Å of each crystal mix, which for a reactive metal can take up most or all of the contact, as that may be only 11 Å thick", "the search is short and can miss the lowest arrangement, and the barriers have no image lowering or band bending", "the k-mesh is shifted to leave out the zone's centre, so states at a band's very edge aren't sampled; a negative barrier means that the Fermi level lies in the band, and its size is rough", "VASP supplied the band edges' small steps from the k-mesh to the true extrema, and the spin–orbit shift", "the learned potential was given Y in place of Er", "the search could add or remove outer atoms, so the element that meets the contact needn't be the one that usually ends this face"], "electron_barrier_eV": 1.49, "hole_barrier_eV": 1.42, "hse06_band_gap_eV": 2.91, "interface_energy_J_per_m2": 2.03, "interface_energy_with_no_reservoir_J_per_m2": 3.03, "values_are": "means over the cells", "cells_without_a_result": 0, "barrier_standard_error_eV": 0.27, "barrier_standard_error_is": "from the 0.27 eV by which such a contact's cells usually scatter", "chemical_potentials_against_the_elements_eV": {"Si": -0.36, "C": -0.36, "Er": -1.8, "As": -1.8}, "cells": [{"contact_face": "(111)", "contact_strains_percent": [0.2, 0.2], "area_angstrom2": 57.4, "formula": "C63As16Er20Si63", "electron_barrier_eV": 1.49, "hole_barrier_eV": 1.42, "interface_energy_J_per_m2": 2.03, "rough_electron_barrier_at_the_opposite_face_eV": 2.53, "k_mesh": [4, 4, 1], "largest_force_eV_per_angstrom": 0.045, "relaxation_settled": true, "thickest_mixed_layer_angstrom": 0.0, "contact_atoms": 36, "contact_atoms_over_3.6_angstrom_from_the_semiconductors": 27, "structure_from_the_learned_potential": {"lattice_angstrom": [[-1.538, 7.993, 0.0], [-6.153, -5.329, 0.0], [1.551, 3.558, 38.852]], "species": ["As", "As", "As", "As", "Er", "Er", "Er", "Er", "C", "C", "C", "C", "C", "C", "C", "Si", "Si", "Si", "Si", "Si", "Si", "Si", "C", "C", "C", "C", "C", "C", "C", "Si", "Si", "Si", "Si", "Si", "Si", "Si", "C", "C", "C", "C", "C", "C", "C", "Si", "Si", "Si", "Si", "Si", "Si", "Si", "C", "C", "C", "C", "C", "C", "C", "Si", "Si", "Si", "Si", "Si", "Si", "Si", "C", "C", "C", "C", "C", "C", "C", "Si", "Si", "Si", "Si", "Si", "Si", "Si", "C", "C", "C", "C", "C", "C", "C", "Si", "Si", "Si", "Si", "Si", "Si", "Si", "C", "C", "C", "C", "C", "C", "C", "Si", "Si", "Si", "Si", "Si", "Si", "Si", "C", "C", "C", "C", "C", "C", "C", "Si", "Si", "Si", "Si", "Si", "Si", "Si", "C", "C", "C", "C", "C", "C", "C", "Si", "Si", "Si", "Si", "Si", "Si", "Si", "Er", "Er", "Er", "Er", "As", "As", "As", "As", "Er", "Er", "Er", "Er", "As", "As", "As", "As", "Er", "Er", "Er", "Er", "As", "As", "As", "As", "Er", "Er", "Er", "Er"], "cartesian_positions_angstrom": [[-1.54, 0.898, -14.164], [-4.72, -1.823, -14.028], [-2.311, 5.01, -14.028], [-5.285, 2.169, -14.027], [-4.622, 4.452, -12.442], [-3.592, 0.138, -12.278], [-7.553, 2.164, -12.275], [-1.175, 3.052, -12.277], [-1.54, 0.887, -10.52], [-3.102, -1.782, -10.456], [-6.14, 3.534, -10.455], [-3.07, 3.573, -10.454], [-1.524, 6.237, -10.331], [-6.181, -1.774, -10.33], [-4.606, 0.863, -10.33], [-1.563, -0.9, -9.811], [-6.136, -3.567, -9.812], [-3.075, 1.798, -9.81], [-4.652, -0.924, -9.757], [-6.108, 1.761, -9.757], [-1.552, 4.488, -9.757], [-4.617, 4.438, -9.734], [-1.553, -0.879, -7.887], [-6.157, -3.57, -7.887], [-3.063, 1.783, -7.886], [-4.617, 4.44, -7.853], [-4.614, -0.898, -7.849], [-1.549, 4.443, -7.849], [-6.149, 1.782, -7.849], [-1.533, 2.663, -7.252], [-1.545, 7.988, -7.252], [-3.08, 0.006, -7.252], [-4.606, 2.656, -7.24], [-4.629, -2.671, -7.241], [-3.078, 5.342, -7.241], [-6.155, -0.001, -7.238], [-4.619, -2.67, -5.341], [-6.155, -0.0, -5.339], [-3.078, 0.002, -5.346], [-4.611, 2.664, -5.341], [-0.004, -0.002, -5.346], [-1.538, 2.663, -5.346], [-3.081, 5.333, -5.341], [-6.156, -3.556, -4.725], [-1.54, 4.44, -4.726], [-4.616, -0.889, -4.726], [-6.154, 1.776, -4.726], [-1.541, -0.885, -4.725], [-3.074, 1.776, -4.725], [-4.616, 4.44, -4.724], [-6.153, -3.553, -2.831], [-1.538, 4.441, -2.831], [-4.615, -0.888, -2.831], [-6.153, 1.776, -2.831], [-1.538, -0.888, -2.831], [-3.077, 1.776, -2.831], [-4.615, 4.441, -2.831], [-1.538, 0.888, -2.204], [-3.077, 3.553, -2.204], [-6.153, -1.776, -2.204], [-1.538, 6.217, -2.204], [-3.077, -1.776, -2.204], [-4.615, 0.888, -2.204], [-6.153, 3.553, -2.204], [-1.538, 0.888, -0.317], [-3.077, 3.553, -0.317], [-6.153, -1.776, -0.317], [-1.538, 6.217, -0.317], [-3.077, -1.776, -0.317], [-4.615, 0.888, -0.317], [-6.153, 3.553, -0.317], [-4.615, -2.664, 0.314], [-6.153, 0.0, 0.314], [-3.077, 0.0, 0.314], [-4.615, 2.664, 0.314], [0.0, 0.0, 0.314], [-1.538, 2.664, 0.314], [-3.077, 5.329, 0.314], [-4.615, -2.664, 2.206], [-6.153, 0.0, 2.206], [-3.077, 0.0, 2.206], [-4.615, 2.664, 2.206], [0.0, 0.0, 2.206], [-1.538, 2.664, 2.206], [-3.077, 5.329, 2.206], [-1.538, 0.888, 2.831], [-3.077, 3.553, 2.831], [-6.153, -1.776, 2.831], [-1.538, 6.217, 2.831], [-3.077, -1.776, 2.831], [-4.615, 0.888, 2.831], [-6.153, 3.553, 2.831], [-1.542, 0.888, 4.721], [-3.074, 3.549, 4.721], [-6.151, -1.775, 4.72], [-1.539, 6.218, 4.726], [-3.076, -1.777, 4.72], [-4.613, 0.894, 4.721], [-6.154, 3.554, 4.72], [-6.159, -3.553, 5.344], [-1.537, 4.438, 5.349], [-4.613, -0.881, 5.343], [-6.151, 1.779, 5.35], [-1.542, -0.886, 5.35], [-3.076, 1.776, 5.359], [-4.611, 4.437, 5.343], [-6.163, -3.556, 7.229], [-4.606, 4.436, 7.228], [-4.614, -0.876, 7.229], [-6.147, 1.781, 7.239], [-1.545, -0.884, 7.24], [-1.538, 4.434, 7.239], [-3.077, 1.778, 7.264], [-4.615, -2.663, 7.814], [-3.07, 5.334, 7.863], [-7.691, 2.658, 7.863], [-6.16, 0.004, 7.863], [-4.615, 2.67, 7.89], [-1.535, 2.663, 7.891], [-3.081, 0.0, 7.892], [-4.619, -2.664, 9.669], [-3.067, 5.35, 9.75], [-7.682, 2.643, 9.752], [-6.181, 0.001, 9.752], [-4.611, 2.682, 9.818], [-1.527, 2.652, 9.819], [-3.096, -0.006, 9.823], [-4.627, 4.518, 10.363], [-6.084, -3.584, 10.368], [-4.682, -0.935, 10.367], [-1.558, 4.447, 10.459], [-1.526, -0.88, 10.459], [-6.152, 1.762, 10.459], [-3.078, 1.777, 10.485], [-3.636, -0.378, 12.968], [-0.906, 2.395, 12.972], [-4.668, 3.367, 12.976], [-1.535, 6.235, 13.05], [-3.851, 5.708, 14.605], [-6.982, 3.172, 14.607], [-6.072, -0.839, 14.605], [-3.068, 1.79, 14.726], [-2.288, 4.02, 16.35], [-5.389, 1.35, 16.351], [-1.529, 0.001, 16.355], [-4.61, -2.649, 16.315], [-1.531, 6.23, 18.032], [-4.606, 3.575, 18.01], [-0.755, 2.233, 18.018], [-3.847, -0.431, 18.018], [-3.071, 1.798, 19.714], [-6.144, -0.879, 19.728], [-3.848, 5.783, 19.718], [-6.903, 3.125, 19.718], [-2.31, 4.019, 21.412], [-5.363, 1.35, 21.413], [-1.529, 0.016, 21.389], [-4.608, -2.661, 21.419], [-3.813, -0.444, 23.09], [-0.785, 2.223, 23.091], [-4.606, 3.566, 23.141], [-1.527, 6.258, 23.088]]}, "structure_relaxed_in_r2scan": {"lattice_angstrom": [[-1.538, 7.993, 0.0], [-6.153, -5.329, 0.0], [1.549, 3.568, 38.51]], "species": ["As", "As", "As", "As", "Er", "Er", "Er", "Er", "C", "C", "C", "C", "C", "C", "C", "Si", "Si", "Si", "Si", "Si", "Si", "Si", "C", "C", "C", "C", "C", "C", "C", "Si", "Si", "Si", "Si", "Si", "Si", "Si", "C", "C", "C", "C", "C", "C", "C", "Si", "Si", "Si", "Si", "Si", "Si", "Si", "C", "C", "C", "C", "C", "C", "C", "Si", "Si", "Si", "Si", "Si", "Si", "Si", "C", "C", "C", "C", "C", "C", "C", "Si", "Si", "Si", "Si", "Si", "Si", "Si", "C", "C", "C", "C", "C", "C", "C", "Si", "Si", "Si", "Si", "Si", "Si", "Si", "C", "C", "C", "C", "C", "C", "C", "Si", "Si", "Si", "Si", "Si", "Si", "Si", "C", "C", "C", "C", "C", "C", "C", "Si", "Si", "Si", "Si", "Si", "Si", "Si", "C", "C", "C", "C", "C", "C", "C", "Si", "Si", "Si", "Si", "Si", "Si", "Si", "Er", "Er", "Er", "Er", "As", "As", "As", "As", "Er", "Er", "Er", "Er", "As", "As", "As", "As", "Er", "Er", "Er", "Er", "As", "As", "As", "As", "Er", "Er", "Er", "Er"], "cartesian_positions_angstrom": [[-1.542, 0.893, -14.11], [-4.708, -1.834, -13.954], [-2.321, 4.989, -13.962], [-5.295, 2.176, -13.959], [-4.619, 4.439, -12.383], [-3.52, 0.064, -12.18], [-7.524, 2.241, -12.188], [-1.258, 3.024, -12.19], [-1.54, 0.888, -10.532], [-3.101, -1.785, -10.464], [-6.134, 3.536, -10.465], [-3.073, 3.579, -10.466], [-1.526, 6.238, -10.333], [-6.177, -1.775, -10.332], [-4.608, 0.867, -10.333], [-1.561, -0.906, -9.799], [-6.128, -3.565, -9.802], [-3.082, 1.806, -9.801], [-4.656, -0.922, -9.746], [-6.106, 1.758, -9.748], [-1.55, 4.497, -9.752], [-4.617, 4.442, -9.725], [-1.551, -0.878, -7.883], [-6.156, -3.568, -7.884], [-3.063, 1.781, -7.884], [-4.614, 4.441, -7.857], [-4.612, -0.898, -7.85], [-1.546, 4.443, -7.853], [-6.146, 1.783, -7.85], [-1.533, 2.664, -7.251], [-1.541, 7.989, -7.25], [-3.078, 0.005, -7.249], [-4.605, 2.658, -7.239], [-4.625, -2.67, -7.239], [-3.076, 5.341, -7.24], [-6.153, 0.0, -7.239], [-4.617, -2.67, -5.341], [-6.153, -0.0, -5.34], [-3.077, 0.003, -5.345], [-4.609, 2.665, -5.341], [-0.002, -0.002, -5.345], [-1.535, 2.663, -5.346], [-3.079, 5.333, -5.342], [-6.155, -3.556, -4.724], [-1.538, 4.44, -4.726], [-4.615, -0.888, -4.726], [-6.153, 1.776, -4.726], [-1.54, -0.885, -4.724], [-3.073, 1.776, -4.724], [-4.614, 4.44, -4.723], [-6.153, -3.553, -2.831], [-1.538, 4.441, -2.831], [-4.615, -0.888, -2.831], [-6.153, 1.776, -2.831], [-1.538, -0.888, -2.831], [-3.077, 1.776, -2.831], [-4.615, 4.441, -2.831], [-1.538, 0.888, -2.204], [-3.077, 3.553, -2.204], [-6.153, -1.776, -2.204], [-1.538, 6.217, -2.204], [-3.077, -1.776, -2.204], [-4.615, 0.888, -2.204], [-6.153, 3.553, -2.204], [-1.538, 0.888, -0.317], [-3.077, 3.553, -0.317], [-6.153, -1.776, -0.317], [-1.538, 6.217, -0.317], [-3.077, -1.776, -0.317], [-4.615, 0.888, -0.317], [-6.153, 3.553, -0.317], [-4.615, -2.664, 0.314], [-6.153, 0.0, 0.314], [-3.077, 0.0, 0.314], [-4.615, 2.664, 0.314], [0.0, 0.0, 0.314], [-1.538, 2.664, 0.314], [-3.077, 5.329, 0.314], [-4.615, -2.664, 2.206], [-6.153, 0.0, 2.206], [-3.077, 0.0, 2.206], [-4.615, 2.664, 2.206], [0.0, 0.0, 2.206], [-1.538, 2.664, 2.206], [-3.077, 5.329, 2.206], [-1.538, 0.888, 2.831], [-3.077, 3.553, 2.831], [-6.153, -1.776, 2.831], [-1.538, 6.217, 2.831], [-3.077, -1.776, 2.831], [-4.615, 0.888, 2.831], [-6.153, 3.553, 2.831], [-1.542, 0.888, 4.728], [-3.073, 3.548, 4.728], [-6.152, -1.774, 4.725], [-1.537, 6.217, 4.734], [-3.075, -1.777, 4.725], [-4.612, 0.893, 4.727], [-6.154, 3.554, 4.725], [-6.158, -3.553, 5.346], [-1.537, 4.436, 5.356], [-4.612, -0.882, 5.346], [-6.149, 1.78, 5.354], [-1.542, -0.887, 5.355], [-3.075, 1.776, 5.366], [-4.61, 4.437, 5.347], [-6.159, -3.556, 7.237], [-4.605, 4.437, 7.237], [-4.613, -0.877, 7.236], [-6.145, 1.781, 7.251], [-1.543, -0.885, 7.254], [-1.536, 4.433, 7.255], [-3.073, 1.777, 7.29], [-4.613, -2.663, 7.823], [-3.069, 5.333, 7.876], [-7.688, 2.657, 7.875], [-6.159, 0.005, 7.874], [-4.615, 2.673, 7.902], [-1.526, 2.661, 7.906], [-3.082, -0.006, 7.903], [-4.611, -2.662, 9.681], [-3.066, 5.35, 9.764], [-7.677, 2.646, 9.761], [-6.176, 0.002, 9.761], [-4.61, 2.687, 9.841], [-1.516, 2.65, 9.854], [-3.097, -0.007, 9.85], [-4.619, 4.529, 10.385], [-6.064, -3.596, 10.383], [-4.693, -0.935, 10.377], [-1.554, 4.453, 10.48], [-1.52, -0.876, 10.477], [-6.149, 1.759, 10.48], [-3.077, 1.779, 10.476], [-3.527, -0.382, 12.858], [-0.982, 2.482, 12.849], [-4.735, 3.255, 12.865], [-1.538, 6.224, 12.958], [-3.851, 5.678, 14.494], [-7.015, 3.178, 14.491], [-6.053, -0.83, 14.483], [-3.072, 1.783, 14.631], [-2.286, 4.014, 16.249], [-5.401, 1.35, 16.248], [-1.533, -0.011, 16.254], [-4.617, -2.654, 16.204], [-1.534, 6.225, 17.878], [-4.609, 3.573, 17.854], [-0.758, 2.228, 17.866], [-3.854, -0.432, 17.861], [-3.078, 1.795, 19.565], [-6.147, -0.885, 19.574], [-3.855, 5.779, 19.568], [-6.906, 3.121, 19.568], [-2.315, 4.018, 21.195], [-5.368, 1.352, 21.2], [-1.533, 0.017, 21.17], [-4.611, -2.664, 21.204], [-3.818, -0.445, 22.88], [-0.788, 2.221, 22.882], [-4.606, 3.562, 22.951], [-1.536, 6.254, 22.875]]}}], "notes_on_the_results": {"notes": ["the search could add or remove atoms at the chemical potentials given, as if from a reservoir, and the interface energy includes what that gained; had the two crystals been their only source, with pure elements left over, the same cells would give 3.03 J/m², or less if those elements reacted in turn"]}, "run_times": ["structure search with the learned potential PET-MAD (162 atoms): 710 s on 16 vCPUs (AMD EPYC).", "r²SCAN relaxation in our DFT code (162 atoms): 115 s on 16 vCPUs (Intel Xeon).", "r²SCAN single point in our DFT code (162 atoms): 502 s on 16 vCPUs (Intel Xeon)."]}